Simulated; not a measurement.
{"formula": "Rb3OsBr2F6", "space_group": "P-3m1", "property": "magnetic ground state among collinear orders", "method": {"name": "r²SCAN", "program": "dft", "known_error": "On insulators without a U in our tests, it told rightly whether a magnet has a net moment or is an antiferromagnet in 124 of 135, missed measured ordered moments by 0.4 μB on average, and gave an order to 9 of 22 that really have none. Its competing phases and elements may have used any of our builds. Put on one zero, their energies agreed within 0.13 meV per atom in nine of ten, but about one magnetic run in fifty ended in another state."}, "notes": ["The moments are spins alone, and a site's is that within a sphere whose radius is about 0.4 of its atom's shortest bond. That holds only a third to three quarters of a 4d or 5d ion's spin.", "The values with spin–orbit coupling rest on a further run, with no atom moved and the spins started along c. All the others leave it out.", "With spin–orbit coupling a gap in r²SCAN is usually too narrow, so it needn't be nearer the real one than the gap without.", "The magnetic orders were compared without spin–orbit coupling, which is strong on Os, and can change which is lowest."], "caution": "Some of these results are doubtful; see the notes after them.", "values": {"magnetic_order": "antiferromagnetic", "kind_of_order_is_decided_in_this_method": true, "net_moment_μB_per_formula_unit": 0.0, "site_moments_μB": {"Os": [1.42, -1.42], "F": [0.12, -0.12]}, "with_spin_orbit": {"sizes_of_spin_moments_μB": {"Os": 1.37}}, "without_it_on_the_same_k_points": {"sizes_of_spin_moments_μB": {"Os": 1.42}}, "list_of_orders": [{"order": "the ground state's order (spins opposed in all of the Os–Os pairs at 4.68 Å and 2/3 at 8.45 Å)", "energy_meV_per_magnetic_atom": -1.5}, {"order": "spins opposed in all of the Os–Os pairs at 4.68 Å and none at 8.45 Å", "energy_meV_per_magnetic_atom": -1.5}, {"order": "spins opposed in none of the Os–Os pairs at 4.68 Å and 2/3 at 8.45 Å", "energy_meV_per_magnetic_atom": 0.0}, {"order": "parallel spins", "energy_meV_per_magnetic_atom": 0}]}, "structure": {"cell": {"a": 8.446, "c": 4.683}, "sites": [["Rb", "3e", 0.5, 0, 0], ["Os", "1b", 0, 0, 0.5], ["Br", "2d", "1/3", "2/3", 0.4911], ["F", "6i", 0.1063, 0.8937, 0.7306]], "relaxed_in": "r²SCAN", "starting_structure": "a calculated one from the Alexandria database"}, "ground_state": {"method": "r²SCAN", "program": "dft", "energy_above_hull_meV_per_atom": 40}, "notes_on_the_results": {"notes": ["By their coarse meshes of k-points, the list's energies can be several meV off.", "The crystal's relaxation began in space group C2/m with 12 atoms in the primitive cell, and ended within 0.03 Å of the higher symmetry of space group P-3m1.", "Spins are opposed in all of the Os–Os pairs at 4.68 Å. The spins form alternating (101) layers, 3.9 Å apart.", "This is the lowest state found from five collinear starts. The list's distances and energies, per Os, are from rougher runs with fewer k-points, on the structure relaxed from parallel spins. With the two compared states relaxed and with the full k-points, this state lies 1.5 meV per Os below parallel spins. The list leaves out the state without moments, which lies at +1621.", "Without a U, the gap in r²SCAN of a compound with moments on an open d shell can be several times too narrow."]}}